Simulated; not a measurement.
{"reaction": "CoBr2 + H2 → CoHBr + HBr", "what": "Exchange of Br in cobalt dibromide with H2, in the gas", "about": "Each species is calculated as one uncharged molecule in vacuum, in its lowest form found, whatever its form in a real solid, liquid or vapour. Molecules are chosen to fill series, and some have never been made.", "series": ["Exchange of X in CoX2 with H2, in the gas", "Exchange of Br in CoBr2 with a co-reactant, in the gas"], "method": {"program": "Our DFT code, in Gaussian basis sets, with all electrons and scalar relativity (X2C).", "structures": "Shapes, conformers and spins were searched with the learned potential OrbMol-v2. The lowest few of each spin were then relaxed in PBE0-D3(BJ), which also gave the harmonic vibrations. That used x2c-TZVPPall on C and H, and the energies' basis on other atoms.", "energies": "Single points on those structures, each with a search for lower electronic states, in x2c-TZVPPall (quadruple zeta from K on) with added diffuse functions, and with no counterpoise correction. Open shells are unrestricted, and so is a singlet where that lowers it. Each species has the spin that is lowest in ωB97M-V, which is the main method. ωB97M(2) is a double hybrid. Its second-order term can fail badly for a partly filled d shell, above all in the first row.", "CCSD(T)": "On restricted Hartree–Fock orbitals, in x2c-TZVPPall, plus MP2's change on going to x2c-QZVPPall with added diffuse functions. Hf to Hg instead have cc-pwCVTZ-PP and cc-pwCVQZ-PP, with core potentials. The valence is correlated, with any shells just under it, and the rest is frozen. It isn't extrapolated to a complete basis. Where CCSD(T)'s reference wasn't Hartree–Fock's lowest determinant, both runs of MP2 kept that reference, by maximum overlap. ", "ωB97M-V in PySCF": "A repeat in a second code, PySCF, on the same structures, in def2-TZVPPD, which has core potentials beyond Kr and otherwise no relativity.", "thermal_terms": "An ideal gas at 1 bar, of rigid rotors with PBE0-D3(BJ)'s unscaled harmonic vibrations. The entropy of modes under about 100 cm⁻¹ is damped by Grimme's formula. Only one conformer counts, so entropies and free energies of floppy molecules are rough. All the methods share these terms, and the spin–orbit shift.", "charges_and_bond_orders": "Intrinsic charges and spin populations come from our DFT code's own form of intrinsic atomic orbitals, and bond orders are Wiberg–Mayer indices in similar orbitals.", "spin_orbit_coupling": "Only degenerate radicals' first-order lowering is counted, from their PBE0 orbitals, or for a free atom from our DFT code's built-in PBE atom."}, "check_against_measurements": "This reaction counts as unchecked, as the check had too few cases like it. On 30 measured exchange enthalpies (nearly all the mean, per ligand, of replacing all of a centre's halides, methyls or hydrides with HF or water), ωB97M-V is off by a mean of 5 kJ/mol (11%), and passes the marks that were set beforehand.", "check_of_the_search": "Of 139 random reactions that were searched again, with 2.5 times the effort and other random starts, 0 of 263 species and 2 of 32 saddles came out over 4 kJ/mol lower. The largest fall in a barrier was 41 kJ/mol (13%). The reaction enthalpies moved by a mean of 0.1 kJ/mol (0.04%). That leaves out 1 whose repeat hadn't ended.", "doubts": ["Some of these results are doubtful; see the notes after them."], "products_less_reactants": {"enthalpy_at_298_K_kJ_per_mol": {"ωB97M-V": 156.4, "PBE0-D3(BJ)": 155.1, "r²SCAN-D4": 173.7, "ωB97M(2)": 167.2, "CCSD(T)": 156.3, "ωB97M-V in PySCF": 152.5}, "agreement": "The 6 values agree on its sign. They span 21 kJ/mol, or 14% of ωB97M-V's.", "its_parts_kJ_per_mol": {"ωB97M-V electronic energy": 162.4, "spin–orbit shift": -3.8, "PBE0-D3(BJ) zero-point energy": 1.0, "heating to 298 K": -3.2}, "PBE0-D3(BJ)_entropy_at_298_K_J_per_mol_K": 33, "ωB97M-V_Gibbs_energy_at_1_bar_kJ_per_mol": {"298 K": 146, "500 K": 138, "700 K": 130}, "D3(BJ)_dispersion's_part_of_PBE0's_value_kJ_per_mol": 2.5}, "barrier": {"path": "One step, in the reactant's spin, in which one molecule of the co-reactant binds to the centre, and passes a hydrogen to the leaving ligand's donor atom. No other mechanism was searched, and one may be faster. Oxidative addition followed by reductive elimination, a common path on a centre with d electrons to spare, wasn't searched.", "search": "It's the lowest found in 16 tries with the learned potential OrbMol-v2, refined in PBE0-D3(BJ). It was followed downhill to both sides in PBE0-D3(BJ) too.", "check_against_measurements": "This kind of step is unchecked, as the check had no such case. A check on 9 measured activation energies (of β-hydride elimination from alkyls of B, Al and Ga, and of the decay of SiH4, Si2H6 and GeH4) missed its marks, as only 5 gave a saddle in PBE0. With ωB97M-V added for such saddles, 9 of the same cases give one, and ωB97M-V is off by a mean of 10 kJ/mol (6.3%), and most on Si2H6, whose saddle lies under its products. Its changes between like molecules are 83% off, and too few are clear for a verdict.", "notes": ["In enthalpy the saddle lies below the separate products, so parting those takes more than this barrier."], "from_the_separate_reactants_to_the_saddle_without_tunnelling": {"enthalpy_at_298_K_kJ_per_mol": {"ωB97M-V": 138.0, "PBE0-D3(BJ)": 133.2, "r²SCAN-D4": 140.0, "ωB97M(2)": 145.4, "CCSD(T)": 138.0, "ωB97M-V in PySCF": 138.2}, "agreement": "The 6 values agree on its sign. They span 12 kJ/mol, or 9% of ωB97M-V's.", "its_parts_kJ_per_mol": {"ωB97M-V electronic energy": 135.5, "spin–orbit shift": 6.1, "PBE0-D3(BJ) zero-point energy": 3.3, "heating to 298 K": -6.9}, "PBE0-D3(BJ)_entropy_at_298_K_J_per_mol_K": -78, "ωB97M-V_Gibbs_energy_at_1_bar_kJ_per_mol": {"298 K": 161, "500 K": 178, "700 K": 195}, "D3(BJ)_dispersion's_part_of_PBE0's_value_kJ_per_mol": -3.1}, "saddle_in_PBE0-D3(BJ)": {"imaginary_wavenumber_cm⁻¹": 362, "breaking": [{"bond": "H–H", "length_Å": 1.849, "order": 0.07}, {"bond": "Co–Br", "length_Å": 2.678, "order": 0.2}], "forming": [{"bond": "Br–H", "length_Å": 1.455, "order": 0.86}, {"bond": "Co–H", "length_Å": 1.59, "order": 0.58}], "moving_hydrogen's_intrinsic_charge_e": 0.18, "centre's_intrinsic_charge_e": 1.06, "atoms_Å": "Co 0.000 0.000 0.000; Br -1.316 -1.581 0.947; Br 0.947 1.951 1.571; H 0.780 0.707 -1.191; H 1.256 1.888 0.150"}}, "rates": {"method": "Transition-state theory for this one path, with no tunnelling or recrossing, for a free precursor molecule in 100 Pa of the co-reactant. It's capped where the step or its reverse would outrun the collisions of hard spheres 5 Å across. Oxidative addition followed by reductive elimination, a common path on a centre with d electrons to spare, wasn't searched. It's the forward rate alone, in the high-pressure limit, so a small molecule at a reactor's pressure can be far slower, and a surface far faster. The rates aren't checked against measurements, and an error of 10 kJ/mol changes one 8-fold at 300 °C. The methods share their entropies, whose error can be tenfold too, and isn't in the spread.", "200 °C": {"log10_of_the_rate_per_s": {"ωB97M-V": -9.4, "PBE0-D3(BJ)": -8.9, "r²SCAN-D4": -10.6, "ωB97M(2)": -10.2, "CCSD(T)": -9.4}, "spread_across_methods_in_powers_of_ten": 1.7, "in_ωB97M-V": {"set_by": "the saddle", "ΔH_kJ_per_mol": 135, "log10_of_the_prefactor_of_exp(−ΔH/RT)_per_s": 5.5}}, "300 °C": {"log10_of_the_rate_per_s": {"ωB97M-V": -6.7, "PBE0-D3(BJ)": -6.3, "r²SCAN-D4": -7.2, "ωB97M(2)": -7.4, "CCSD(T)": -6.7}, "spread_across_methods_in_powers_of_ten": 1.1, "in_ωB97M-V": {"set_by": "the saddle", "ΔH_kJ_per_mol": 134, "log10_of_the_prefactor_of_exp(−ΔH/RT)_per_s": 5.5}}, "400 °C": {"log10_of_the_rate_per_s": {"ωB97M-V": -4.8, "PBE0-D3(BJ)": -4.4, "r²SCAN-D4": -5.0, "ωB97M(2)": -5.4, "CCSD(T)": -4.8}, "spread_across_methods_in_powers_of_ten": 0.9, "in_ωB97M-V": {"set_by": "the saddle", "ΔH_kJ_per_mol": 133, "log10_of_the_prefactor_of_exp(−ΔH/RT)_per_s": 5.5}}}, "species": [{"species": "CoBr2", "name": "cobalt dibromide", "formula": "Br2Co", "spin": "quartet", "⟨S²⟩_in_ωB97M-V": 3.762, "spins_tried": ["doublet", "quartet"], "starts_relaxed": {"by the learned potential": 14, "by DFT, until clearly higher": 7}, "in_PBE0-D3(BJ)": {"bonds_to_the_centre": [{"ligand": "Br", "count": 2, "distances_Å": {"Co–Br": 2.216}, "bond_order": 0.74, "relaxed_force_constant_N_per_m": 219, "ligand's_intrinsic_charge_e": -0.54}], "angles_degrees": {"Br–Co–Br": [180]}, "centre's_charge_e": {"intrinsic": 1.08, "Bader": 1.02}, "centre's_intrinsic_spin_population": 2.71, "dipole_moment_D": 0.0, "highest_filled_level_eV": -8.58, "orbital_gap_eV": 4.79, "zero_point_energy_kJ_per_mol": 4.5, "entropy_at_298_K_J_per_mol_K": 307, "strongest_harmonic_infrared_bands_[cm⁻¹,km/mol]": [[411, 101]], "atoms_Å": "Co 0.000 0.000 0.000; Br -1.099 -1.861 -0.490; Br 1.099 1.861 0.490"}}, {"species": "H2", "name": "hydrogen", "formula": "H2", "smiles": "[H][H]", "spin": "singlet"}, {"species": "CoHBr", "name": "bromohydridocobalt", "formula": "HBrCo", "spin": "quartet", "⟨S²⟩_in_ωB97M-V": 3.758, "spins_tried": ["doublet", "quartet"], "starts_relaxed": {"by the learned potential": 14, "by DFT, until clearly higher": 6}, "in_PBE0-D3(BJ)": {"bonds_to_the_centre": [{"ligand": "H", "count": 1, "distances_Å": {"Co–H": 1.56}, "bond_order": 0.66, "relaxed_force_constant_N_per_m": 206, "ligand's_intrinsic_charge_e": -0.44}, {"ligand": "Br", "count": 1, "distances_Å": {"Co–Br": 2.28}, "bond_order": 0.51, "relaxed_force_constant_N_per_m": 194, "ligand's_intrinsic_charge_e": -0.67}], "angles_degrees": {"Br–Co–H": [180]}, "centre's_charge_e": {"intrinsic": 1.11, "Bader": 1.0}, "centre's_intrinsic_spin_population": 2.96, "dipole_moment_D": 1.57, "highest_filled_level_eV": -8.12, "orbital_gap_eV": 4.18, "zero_point_energy_kJ_per_mol": 15.9, "entropy_at_298_K_J_per_mol_K": 272, "strongest_harmonic_infrared_bands_[cm⁻¹,km/mol]": [[238, 271], [310, 31], [1880, 330]], "atoms_Å": "Co 0.000 0.000 0.000; H -0.987 -1.081 -0.539; Br 1.444 1.581 0.782"}}, {"species": "HBr", "name": "hydrogen bromide", "formula": "HBr", "smiles": "Br", "spin": "singlet"}], "notes_on_the_results": {"doubts": ["Our DFT code warned of the saddle in CCSD(T) (other roots, reference not lowest), so that method's value is less sure."]}, "run_times": ["search over shapes, conformers and spins, with the learned potential OrbMol-v2, 4 runs (2 to 3 atoms): 10 to 14 s each on 4 vCPUs (AMD EPYC).", "PBE0-D3(BJ) relaxations and vibrations, in our DFT code, 4 runs (2 to 3 atoms): 3 to 1,824 s each on 4 vCPUs (AMD EPYC).", "single points in four functionals, with PBE0's charges and bond orders, in our DFT code, 5 runs (2 to 5 atoms): 10 to 337 s each on 4 vCPUs (AMD EPYC).", "CCSD(T) in a triple-zeta basis, and MP2 in a quadruple-zeta one, in our DFT code, 3 runs (3 to 5 atoms): 143 to 810 s each on 8 vCPUs (AMD EPYC, Intel Xeon).", "CCSD(T) in a triple-zeta basis, and MP2 in a quadruple-zeta one, in our DFT code, 3 runs (2 to 3 atoms): 3 to 85 s each on 4 vCPUs (AMD EPYC).", "search for the saddle point, with the learned potential OrbMol-v2 (5 atoms): 67 s on 4 vCPUs (AMD EPYC).", "PBE0-D3(BJ) saddle search and vibrations, in our DFT code (5 atoms): 1,118 s on 4 vCPUs (AMD EPYC)."]}